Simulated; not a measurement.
{"formula": "Ca2IrO4", "space_group": "Pbca", "property": "band gap", "method": {"name": "HSE06, without phonons or spin–orbit coupling", "program": "dft", "known_error": "In our one test on a magnet of a 4d or 5d metal HSE06's gap was about 2 eV wider than the measured one, and in 44 magnetic insulators of 3d metals it missed by 0.7 eV on average."}, "notes": ["Whether the gap is direct is judged in the zone of the magnetic cell, which is twice as large as the crystal's primitive cell and folds its bands.", "HSE06 with spin–orbit coupling isn't set up here for magnets.", "Spin–orbit coupling, which is left out, may change this gap.", "An atomic sphere holds only a third to three quarters of a 4d or 5d ion's spin.", "The remaining notes are on the crystal's structure and ground state.", "r²SCAN can choose the wrong magnetic order, or give one to a crystal that really has none."], "caution": "Some of these results are doubtful; see the notes after them.", "values": {"band_gap_eV": 1.41, "gap_type": "indirect", "least_direct_gap_eV": 1.45, "band_gap_with_spin_orbit_eV": null, "sizes_of_the_largest_moments_within_atomic_spheres_μB": {"Ir": 0.46, "O": 0.11}}, "structure": {"cell": {"a": 5.211, "b": 5.573, "c": 12.148}, "sites": [["Ca", "8c", 0.0046, 0.0602, 0.3475], ["Ir", "4a", 0, 0, 0], ["O", "8c", 0.0561, 0.0211, 0.8338], ["O", "8c", 0.1811, 0.1923, 0.5272]], "relaxed_in": "r²SCAN", "starting_structure": "a calculated one from the Alexandria database"}, "ground_state": {"method": "r²SCAN", "program": "dft", "energy_above_hull_meV_per_atom": 51, "band_gap_eV": 0.28, "band_gap_with_spin_orbit_eV": 0.0, "magnetic_order": "antiferromagnetic"}, "notes_on_the_results": {"notes": ["HSE06 can hold up moments and open a false gap in a compound of a 4d or 5d metal that is really a metal, as many ruthenates and molybdates are.", "The remaining notes are on the crystal's structure and ground state.", "Another structure of this formula, one from OQMD in space group Cmmm, lies 14 meV per atom below the crystal.", "Another structure of this formula, one from the Materials Project in space group P-62m, lies 7 meV per atom below the crystal.", "The moments vanish in a run with spin–orbit coupling, so the magnetic order that is given may exist only without it."]}, "run_times": {"this_property": ["HSE06 single point with band energies, 2 runs (56 atoms, 12 k-points, spin-polarised): 4.7 min (bands at 6 k-points) and 8.3 min (bands at 5 k-points) on 32 vCPUs (AMD EPYC)."]}}